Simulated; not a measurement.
{"formula": "La4NSe2S", "space_group": "P2/m", "property": "electric field gradients and quadrupole couplings", "method": {"name": "r²SCAN+rVV10", "program": "dft", "known_error": "In our tests on 74 crystals, 83 quadrupole couplings of various elements lay typically 10% from the measured ones, and within 25% four times in five, though small ones can be far off."}, "notes": ["The gradients are for atoms at rest. Vzz is the tensor's principal value of largest size. A coupling is the size of eQVzz/h, for the isotope's tabulated quadrupole moment Q (Stone, IAEA, INDC(NDS)-0833, 2021). A site's number counts its element's sites in the structure's order."], "caution": "Some of these results are doubtful; see the notes after them.", "structure": {"cell": {"a": 7.115, "b": 4.06, "c": 7.27, "beta": 108.62}, "sites": [["La", "2m", 0.2369, 0, 0.7802], ["La", "2n", 0.2168, 0.5, 0.209], ["N", "1a", 0, 0, 0], ["Se", "1f", 0, 0.5, 0.5], ["Se", "1g", 0.5, 0, 0.5], ["S", "1e", 0.5, 0.5, 0]], "relaxed_in": "r²SCAN+rVV10", "starting_structure": "a calculated one from the Alexandria database"}, "values": {"sites": {"La1": {"Vzz_1e21_V_per_m2": 0.89, "asymmetry": 0.56, "isotope": "139La", "quadrupole_coupling_size_MHz": 4.45, "highest_NQR_line_MHz": 0.924}, "La2": {"Vzz_1e21_V_per_m2": 0.54, "asymmetry": 0.24, "isotope": "139La", "quadrupole_coupling_size_MHz": 2.7, "highest_NQR_line_MHz": 0.576}, "N": {"Vzz_1e21_V_per_m2": 0.33, "asymmetry": 0.92, "Vzz_axis": "at 85° to its shortest bond (to La)", "isotope": "14N", "quadrupole_coupling_size_MHz": 0.164, "highest_NQR_line_MHz": 0.161}, "Se1": {"Vzz_1e21_V_per_m2": -1.37, "asymmetry": 0.76}, "Se2": {"Vzz_1e21_V_per_m2": -1.9, "asymmetry": 0.84}, "S": {"Vzz_1e21_V_per_m2": -0.39, "asymmetry": 0.15, "isotope": "33S", "quadrupole_coupling_size_MHz": 0.651, "highest_NQR_line_MHz": 0.327}}}, "ground_state": {"method": "r²SCAN+rVV10", "program": "dft", "energy_above_hull_meV_per_atom": 37, "magnetic_order": "none"}, "notes_on_the_results": {"notes": ["By Löwdin's projections, N's p orbital along the axis of Vzz holds 1.37 electrons, and the two across it 1.37 each on average. These counts move charge from anions to cations, so they compare only between sites with like neighbours, and to about 0.03 electron. So small an imbalance says little about the gradient.", "At La1, La2, Se1, Se2 and S, a coarser mesh of k-points may change the gradient by up to a quarter, or by 0.04 × 10²¹ V/m² where it is small.", "Where the asymmetry is near 1, Vzz's sign and axis say little."]}, "run_times": {"this_property": ["r²SCAN+rVV10 single point with electric field gradients, 2 runs (8 atoms): 27 s (972 k-points) and 28 s (1,920 k-points) on 16 vCPUs (AMD EPYC).", "r²SCAN+rVV10 single point (8 atoms, 420 k-points): 10 s on 16 vCPUs (AMD EPYC).", "Together these used 17 vCPU-minutes."]}}